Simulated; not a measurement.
{"formula": "Ca5Cr3O13", "space_group": "P1", "property": "band gap and magnetic moments under pressure", "method": {"name": "r²SCAN+U (U = 1 eV on Cr), from cells of slightly less and more volume with the shape and atoms relaxed, at 0 K", "program": "dft", "known_error": "In our tests of r²SCAN on nine mostly stiff crystals without moments, the gap's dE/d ln V was on average 1.0 eV from the measured one and its dE/dP 7 meV per GPa, though a soft crystal's error per GPa can be many times that, and those tests say nothing of a magnet's slopes."}, "notes": ["The remaining notes are on the crystal's structure and ground state.", "r²SCAN+U can choose the wrong magnetic order, or give one to a crystal that really has none.", "With a U, an order of the d orbitals can distort a crystal far more than it really does."], "caution": "Some of these results are doubtful; see the notes after them.", "structure": {"cell": {"a": 6.941, "b": 9.585, "c": 9.742, "alpha": 118.99, "beta": 90.02, "gamma": 90.1}, "sites": [["Ca", "1a", 0, 0, 0], ["Ca", "1a", 0, 0.784, 0.5622], ["Ca", "1a", 0.0012, 0.2202, 0.7601], ["Ca", "1a", 0.2488, 0.6767, 0.097], ["Ca", "1a", 0.2506, 0.329, 0.4478], ["Ca", "1a", 0.4973, 0.0067, 0.5424], ["Ca", "1a", 0.5001, 0.2229, 0.9802], ["Ca", "1a", 0.5026, 0.7869, 0.7836], ["Ca", "1a", 0.7488, 0.3331, 0.4545], ["Ca", "1a", 0.7517, 0.6741, 0.0956], ["Cr", "1a", 0.0003, 0.3774, 0.1797], ["Cr", "1a", 0.0036, 0.5959, 0.7393], ["Cr", "1a", 0.5, 0.4134, 0.8081], ["Cr", "1a", 0.4998, 0.6278, 0.3659], ["Cr", "1a", 0.5009, 0.9757, 0.1521], ["Cr", "1a", 0.9949, 0.03, 0.392], ["O", "1a", 0.0009, 0.8311, 0.2741], ["O", "1a", 0.0018, 0.5037, 0.1116], ["O", "1a", 0.0054, 0.393, 0.6383], ["O", "1a", 0.1901, 0.0873, 0.5118], ["O", "1a", 0.1921, 0.264, 0.1197], ["O", "1a", 0.1986, 0.6524, 0.6746], ["O", "1a", 0.3031, 0.3556, 0.8706], ["O", "1a", 0.3089, 0.7414, 0.4273], ["O", "1a", 0.3087, 0.9151, 0.0309], ["O", "1a", 0.4962, 0.3242, 0.6099], ["O", "1a", 0.4995, 0.0034, 0.7638], ["O", "1a", 0.4993, 0.5003, 0.4328], ["O", "1a", 0.4995, 0.6159, 0.9092], ["O", "1a", 0.5014, 0.8647, 0.2465], ["O", "1a", 0.5019, 0.5335, 0.1713], ["O", "1a", 0.5028, 0.1712, 0.2819], ["O", "1a", 0.6888, 0.7439, 0.4314], ["O", "1a", 0.692, 0.9157, 0.0297], ["O", "1a", 0.6987, 0.3593, 0.8715], ["O", "1a", 0.8037, 0.0963, 0.514], ["O", "1a", 0.804, 0.6503, 0.6764], ["O", "1a", 0.8108, 0.262, 0.1138], ["O", "1a", 0.9967, 0.1413, 0.2987], ["O", "1a", 0.997, 0.473, 0.3741], ["O", "1a", 0.999, 0.0035, 0.7796], ["O", "1a", 0.9988, 0.6843, 0.9377]], "relaxed_in": "r²SCAN+U (U = 1 eV on Cr)", "starting_structure": "a calculated one from the Materials Project"}, "values": {"gap_slope_with_pressure_meV_per_GPa": -8.0, "gap_slope_with_log_volume_eV": 0.55, "least_direct_gap_slope_with_log_volume_eV": 0.14, "log_moment_slope_with_log_volume": 0.03, "hydrostatic_bulk_modulus_GPa": 68.7}, "ground_state": {"method": "r²SCAN+U", "program": "dft", "energy_above_hull_meV_per_atom": 37, "band_gap_eV": 0.33, "magnetic_order": "ferromagnetic", "kind_of_order_is_decided_in_this_method": false}, "notes_on_the_results": {"notes": ["With 1% less and more volume (steps of 0.01 in ln V), and the shape and atoms relaxed, in the same magnetic order, the pressure changes by +0.72 and −0.66 GPa, which is a bulk modulus of 68.7 GPa. Each 1% of volume changes a by 0.05%, b by 0.45% and c by 0.50%, and the angles too.", "The r²SCAN+U gap changes by −6 meV when squeezed and by +5 meV when stretched, so dE/d ln V is 0.55 eV and dE/dP is −8.0 meV per GPa.", "The least direct gap changes by −2 meV when squeezed and by +1 meV when stretched, so its dE/d ln V is 0.14 eV and its dE/dP is −2.1 meV per GPa.", "The integral of the spin density's size, which is 0.12 μB per atom, changes by −0.03% when squeezed and by +0.03% when stretched, so d ln m/d ln V is 0.03. The net moment doesn't change.", "A slope of under 1 eV in the volume is within the method's error, so even its sign is unsure.", "The remaining notes are on the crystal's structure and ground state.", "The crystal's structure is within 0.1 Å of space group Pm.", "The crystal's relaxation began in space group P2_1/m with 42 atoms in the primitive cell, and didn't keep that symmetry.", "The magnetic order is undecided, since the lowest states are too close to rank with confidence.", "In our tests on oxides of tetravalent or pentavalent Cr, so narrow a gap in r²SCAN with a U was typically a quarter of HSE06's. So it may be several times too narrow, though the only one that we could set against measurement was too wide."]}, "run_times": {"this_property": ["r²SCAN+U relaxation in a fixed cell, 11 runs (42 atoms, 72 k-points, spin-polarised): from 4.5 min (1 step) to 25 min (7 steps) on 16 vCPUs (Intel Xeon), summing to 2.5 h.", "r²SCAN+U single point with band energies, 3 runs (42 atoms, 72 k-points, spin-polarised): from 4.2 min (bands at 57 k-points) to 5.1 min (bands at 58 k-points) on 16 vCPUs (Intel Xeon), summing to 14 min.", "Together these used 43 vCPU-hours."]}}